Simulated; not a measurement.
{"formula": "TlRhPaS3", "space_group": "Cmcm", "property": "optical response and colour of a metal", "method": {"name": "r²SCAN", "program": "dft", "known_error": "In our tests on 21 metals, its reflectance near 633 nm missed the measured one by 4 percentage points in the median, but by 19 to 28 in copper, TiN and AuAl₂, and in an earlier test by 38 in VN."}, "notes": ["The spectrum is that of independent particles, without local fields or spin–orbit coupling. The free electrons' damping isn't calculated, but taken as 0.1 eV. The transitions between bands are smeared by 0.1 eV, and their lifetimes, which would smooth peaks and dips, are left out.", "A reflectance is a flat surface's at normal incidence, and the colour is that of its mirror reflection in daylight. They and ε are means over polarisations. The film is free-standing and has that mean ε, and the sunlight is AM1.5G. The sphere is far smaller than the wavelength, and a value for a range is a mean over photon energy. The dip is the lowest clear local minimum from 390 to 750 nm, and its place is only rough.", "The lowest plasmon is taken as the first energy at which ε₁ rises through zero with an ε₂ under 2, or under 5 if that zero is sharp. The strongest peak of energy loss can lie far higher.", "The remaining notes are on the crystal's structure and ground state.", "Few compounds of Pa have been made, so a missing competing phase is likelier than usual.", "r²SCAN puts the filled 5f levels of protactinium too high and the empty ones too low, which can close a gap."], "structure": {"cell": {"a": 3.729, "b": 14.629, "c": 10.195}, "sites": [["Tl", "4c", 0, 0.2476, 0.25], ["Rh", "4c", 0, 0.5337, 0.25], ["Pa", "4a", 0, 0, 0], ["S", "4c", 0, 0.9378, 0.25], ["S", "8f", 0, 0.3708, 0.5529]], "relaxed_in": "r²SCAN", "starting_structure": "a calculated one from the Alexandria database"}, "values": {"unscreened_plasma_energy_of_free_electrons_eV": 1.67, "least_unscreened_plasma_energy_over_polarisations_eV": 0.21, "polarisation_of_plasmon_and_onset": "along a", "lowest_plasmon_eV": 6.65, "interband_onset_eV": 0.55, "reflectance_percent": {"450 nm": 32, "550 nm": 31, "633 nm": 33, "650 nm": 34}, "permittivity_at_633_nm": {"ε1": 5.9, "ε2": 7.7}, "dip_in_reflectance": {"wavelength_nm": 480, "reflectance_percent": 29}, "interband_ε2": {"0.5 eV": 0.25, "0.75 eV": 6.7, "1 eV": 9.3, "1.25 eV": 7.9, "1.5 eV": 8.3, "2 eV": 7.2, "3 eV": 8.5, "5 eV": 8.4}, "colour_CIELAB": {"L*": 62, "a*": 2, "b*": -1, "C*": 2}, "sunlight_absorbed_by_an_opaque_piece_percent": 65, "daylight_through_a_10_nm_film_percent": 51, "width_of_hyperbolic_range_eV": 0.19, "absorption_of_a_small_sphere_in_water_um2_per_um3": {"400 to 700 nm": 10, "700 to 1350 nm": 4.7}, "mean_interband_ε2_from_800_to_2500_nm": 7.0}, "ground_state": {"method": "r²SCAN", "program": "dft", "energy_above_hull_meV_per_atom": 0, "magnetic_order": "none"}, "notes_on_the_results": {"notes": ["The free electrons' plasma energy is 1.67 eV (2.8 along a, 0.2 along b and 0.5 along c). The plasmon is given for light polarised along a, where the crystal conducts best. That polarisation's ε₁ first rises through zero at 0.54 eV, but with an ε₂ of 5.7 that is too damped to count as a plasmon. The lowest zero that is sharp, or has little loss, is the plasmon at 6.65 eV. By axis, the lowest plasmons are: 6.65 eV (a zero at 0.54 eV is too damped) along a, none under 8 eV (a zero at 7.96 eV is too damped) along b and none under 8 eV along c.", "Up to 8 eV, the mean ε₂ of the transitions between bands has local peaks of 11 at 0.9 eV, 11 at 1.7 eV, 9.4 at 3.1 eV and 9.7 at 5.6 eV. For light polarised along a, the ε₂ of the transitions between bands first reaches 1 at 0.55 eV. A clear window, in which it stays under 1 just above the plasmon, is looked for only where the plasmon lies under 5 eV.", "At 633 nm, by axis, ε is 5.5 + 6.2i along a, 9.6 + 2.9i along b and 2.5 + 14i along c. Depending on the polarisation, it reflects 28% along a, 28% along b and 45% along c, a contrast of 17 points.", "Between 0.5 and 5 eV, a small sphere of it in water absorbs with its most prominent peak at 2.44 eV, where its cross-section for each volume is 11 μm² per μm³ and ε is 3.8 + 8.8i for the polarisation that absorbs most. By 5 eV that cross-section has risen further, to 35. The sphere's plasmon needs ε₁ near −3.5 and a small ε₂.", "From 0.3 eV, the lowest energy that is looked at, to 0.49 eV the crystal is hyperbolic: ε₁ is negative for one polarisation and positive for another, and in both larger in size than ε₂. The loss matters least at 0.34 eV, where ε is −43 + 19i along a, 8.9 + 0.29i along b and 15 + 0.53i along c. Its upper end is set by the negative ε₁, and just beyond it ε is −6.2 + 6.5i along a.", "Correlation, which makes the electrons of a narrow f band heavier, is left out, so the real plasma energies are probably lower. Its free electrons move almost only along one direction. Such a metal often opens a gap by a Peierls distortion, which needs a larger cell or less symmetry than the relaxation allows. r²SCAN misplaces the f levels of Pa, so the transitions from or to them are unreliable."]}, "run_times": {"this_property": ["r²SCAN single point with independent-particle optics (12 atoms, 240 k-points, 120-point k-mesh for the optics, 174 bands, k·p interpolation between the k-points): 65 s on 4 vCPUs (AMD EPYC)."]}}